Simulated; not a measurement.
{"formula": "Hf2N", "space_group": "I4_1/amd", "property": "Bader charges", "method": {"name": "r²SCAN, with Bader's analysis of the density", "program": "our DFT code", "known_error": "In our tests on over 100 crystals, our DFT code's and VASP's mean charges of an element differed by 0.01 e in the median, and by about 0.3 e at most, in perchlorates, where our DFT code's match a calculation with all the electrons."}, "notes": ["A Bader charge is not an oxidation state: in a salt it's usually smaller, and in an alloy it also counts how the atoms share the space.", "Our own script averages the atoms' charges, and gives any maximum of the density on a bond between two like atoms of a non-metal or metalloid to those atoms.", "Electrons between the atoms, as in an electride, count as an atom's unless the density has a maximum there.", "The values leave out spin–orbit coupling."], "caution": "The crystal's structure or ground state is in some doubt; see the notes after the results.", "structure": {"origin_choice": 2, "cell": {"a": 4.457, "c": 9.388}, "sites": [["Hf", "8e", 0, 0.25, 0.111], ["N", "4a", 0, 0.75, 0.125]], "relaxed_in": "r²SCAN", "starting_structure": "a calculated one from the Alexandria database"}, "values": {"mean_charges_e": {"Hf": 1.06, "N": -2.11}, "mean_basin_volumes_Å3": {"Hf": 17.3, "N": 12.0}}, "ground_state": {"method": "r²SCAN", "program": "our DFT code", "energy_above_hull_meV_per_atom": 40, "magnetic_order": "none"}, "notes_on_the_results": {"notes": ["The remaining notes are on the crystal's structure and ground state.", "Another structure of this formula, one from OQMD in space group Pnnm, lies 34 meV per atom below the crystal."]}, "run_times": {"this_property": ["Our DFT code, r²SCAN single point with Bader charges (6 atoms, 972 k-points): 23 s on 4 vCPUs (AMD EPYC)."]}}